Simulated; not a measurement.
{"formula": "Al8Ge", "space_group": "I4/mmm", "property": "surface energy and work function", "of": {"face": "(1 0 0)", "terminations": ["half a plane of Al2Ge, with 3 Al at 1.42 Å beneath it as cut", "half a plane of Al2Ge, with 3 Al at 1.42 Å beneath it as cut"]}, "method": {"name": "r²SCAN on a slab", "program": "dft", "known_error": "In our r²SCAN tests, work functions were 0.2 eV too low on average and up to 0.7 (37 faces of 16 crystals), and five elements' mean surface energies within 21% of measurement; compounds' are untested."}, "notes": ["The surface stress is rough: in our test on one face of a metal, it went from 0.8 to 1.9 N/m with the mesh and the thickness.", "The cut leaves half of one plane on each side, and a face that ends in a whole plane can have very different values.", "The cut breaks 38.0 Al–Al (2.80 to 2.86 Å) and 17.6 Al–Ge (2.84 to 2.85 Å) bonds per nm², for the two new faces together.", "The slab's two sides end in the same planes, but their atoms may lie differently, so its energy and stress are their means, and any pair of numbers has one for each.", "The slab is bare and stoichiometric. A learned potential (PET-OMat) chose its cut and starting positions, from which r²SCAN relaxed it, with its middle held. A reconstruction may have been missed, and no other thickness was tried."], "structure": {"cell": {"a": 8.491, "c": 4.024}, "sites": [["Al", "8h", 0.3313, 0.3313, 0], ["Al", "8i", 0.335, 0, 0], ["Ge", "2a", 0, 0, 0]], "relaxed_in": "r²SCAN", "starting_structure": "a calculated one from the Alexandria database", "slab": {"atoms": 54, "thickness_A": 12.7, "surface_cell": {"a": 4.02, "b": 16.98, "gamma": 90.0}}}, "values": {"mean_surface_energy_J_per_m2": 0.92, "work_function_eV": [4.23, 4.22], "mean_tensile_surface_stress_averaged_over_directions_N_per_m": 0.9, "outer_atoms_move_out_from_slab_middle_A": [{"Al": -0.18, "Ge": -0.24}, {"Al": -0.2, "Ge": -0.19}]}, "ground_state": {"method": "r²SCAN", "program": "dft", "energy_above_hull_meV_per_atom": 68, "magnetic_order": "none"}, "notes_on_the_results": {"notes": ["Another cut of this face gives 0.91 J/m², as the mean of its two sides.", "Another cut of this face gives 0.92 J/m²."]}, "run_times": {"this_property": ["The learned potential PET-OMat, first guess at the structure, which DFT may not use (9 atoms): 9 s on 4 vCPUs (Intel Xeon).", "The learned potential PET-OMat, screening and relaxations of candidate slabs, 3 runs (at most 112 atoms): from 68 s (1 face) to 5.4 min (13 faces) on 16 vCPUs (AMD EPYC), summing to 8.2 min.", "r²SCAN relaxation in a fixed cell, 4 runs (cell with vacuum): from 19 s (45 atoms, 25 k-points, 4 steps) to 45 s (54 atoms, 20 k-points, 5 steps) on 16 vCPUs (AMD EPYC), summing to 2.3 min.", "r²SCAN relaxation in a fixed cell, 2 runs (27 atoms, cell with vacuum, 4 steps): 37 s (45 k-points) and 2.4 min (81 k-points) on 4 vCPUs.", "r²SCAN single point, 6 runs: from 32 s (9 atoms, 1,372 k-points) to 2.2 min (45 atoms, 49 k-points, cell with vacuum) on 4 vCPUs, summing to 8.4 min.", "r²SCAN single point, 6 runs: from 23 s (18 atoms, 770 k-points) to 64 s (54 atoms, 56 k-points, cell with vacuum) on 16 vCPUs (AMD EPYC), summing to 4.3 min.", "Together these used 4.7 vCPU-hours.", "These runs were for 6 cuts of its faces together."]}}